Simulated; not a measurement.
{"formula": "YbPdO3", "space_group": "Cmcm", "property": "magnetic ground state among collinear orders", "method": {"name": "r²SCAN", "program": "dft", "known_error": "On compounds of Ce, Yb and the actinides in our tests, it told rightly whether a magnet has a net moment or is an antiferromagnet in 29 of 41, and gave moments to 30 of 43 that have no magnetic order. Its competing phases and elements may have used any of our builds. Put on one zero, their energies agreed within 0.13 meV per atom in nine of ten, but about one magnetic run in fifty ended in another state."}, "notes": ["The moments are spins alone, and a site's is that within a sphere whose radius is about 0.4 of its atom's shortest bond.", "A label such as O2 counts that element's sites, in the structure's order.", "The values with spin–orbit coupling rest on a further run, with no atom moved and the spins started along c. All the others leave it out.", "The polarisation is averaged over about 0.1 eV, and is negative since it favours the spin of the negative moments.", "r²SCAN binds trivalent Yb too weakly, by about 0.6 eV for each Yb atom beyond its usual error, and divalent YbCl₂ by 0.4, in our tests against measurement. It also puts Yb's filled 4f levels too high, which narrows the gap of a compound of divalent Yb or closes it.", "r²SCAN can give a metal moments that are too large, or that the real one lacks, and can choose the wrong order."], "caution": "Some of these results are doubtful; see the notes after them.", "structure": {"cell": {"a": 3.211, "b": 9.89, "c": 7.112}, "sites": [["Yb", "4c", 0, 0.2504, 0.25], ["Pd", "4a", 0, 0, 0], ["O", "4c", 0, 0.9109, 0.25], ["O", "8f", 0, 0.3589, 0.5535]], "relaxed_in": "r²SCAN", "starting_structure": "a calculated one from the Alexandria database"}, "values": {"magnetic_order": "ferrimagnetic", "kind_of_order_is_decided_in_this_method": true, "net_moment_μB_per_formula_unit": 0.0, "site_moments_μB": {"Yb": 0.76, "Pd": -0.43, "O2": -0.14}, "spin_polarisation_at_fermi_level_percent": -100, "whole_band_gap_of_the_insulating_spin_eV": 1.39, "with_spin_orbit": {"sizes_of_spin_moments_μB": {"Yb": 0.66, "Pd": 0.44}, "net_spin_moment_μB_per_formula_unit": 0.1}, "without_it_on_the_same_k_points": {"sizes_of_spin_moments_μB": {"Yb": 0.76, "Pd": 0.43}, "net_spin_moment_μB_per_formula_unit": 0.0}, "list_of_orders": [{"order": "the ground state's order (spins opposed in none of the Pd–Pd pairs at 3.23 Å, none at 3.54 Å, none at 5.20 Å, none of the Yb–Yb pairs at 3.89 Å and all of the Pd–Yb pairs at 3.05 Å)", "energy_meV_per_magnetic_atom": -10.7}, {"order": "spins opposed in none of the Pd–Pd pairs at 3.23 Å, none at 3.54 Å, none at 5.20 Å, all of the Yb–Yb pairs at 3.89 Å and half of the Pd–Yb pairs at 3.05 Å", "energy_meV_per_magnetic_atom": -4.9}, {"order": "spins opposed in none of the Pd–Pd pairs at 3.23 Å, none at 3.54 Å, all at 5.20 Å, all of the Yb–Yb pairs at 3.89 Å and none of the Pd–Yb pairs at 3.05 Å", "energy_meV_per_magnetic_atom": -2.1}, {"order": "parallel spins", "energy_meV_per_magnetic_atom": 0}, {"order": "spins opposed in all of the Pd–Pd pairs at 3.23 Å, all at 3.54 Å, half at 5.20 Å, half of the Yb–Yb pairs at 3.89 Å and half of the Pd–Yb pairs at 3.05 Å", "energy_meV_per_magnetic_atom": 0.5}]}, "ground_state": {"method": "r²SCAN", "program": "dft", "energy_above_hull_meV_per_atom": 112}, "notes_on_the_results": {"notes": ["By their coarse meshes of k-points, the list's energies can be several meV off.", "Another structure of this formula, one built by analogy in space group Pnma, lies 46 meV per atom below the crystal.", "Spins are opposed in all of the Pd–Yb pairs at 3.05 Å and in none of the Pd–Pd pairs at 3.21 Å.", "This is the lowest state found from 12 collinear starts. The list's distances and energies, per Yb or Pd atom, are from rougher runs with fewer k-points, on the structure relaxed from parallel spins. With the two compared states relaxed and with the full k-points, this state lies 12.1 meV per Yb or Pd atom below parallel spins. The list leaves out further states, from −1.6 up.", "It is a half-metal, with its gap in the spin of the positive moments.", "With an open 4f shell on Yb, the crystal may really have a gap: in our tests r²SCAN left none in NaYbS₂, to which HSE06 gave 2.2 eV."]}}